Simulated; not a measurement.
{"formula": "Hf3RhCu2Al3", "space_group": "P-62m", "property": "optical response and colour of a metal", "method": {"name": "r²SCAN", "program": "dft", "known_error": "In our tests on 21 metals, its reflectance near 633 nm missed the measured one by 4 percentage points in the median, but by 19 to 28 in copper, TiN and AuAl₂, and in an earlier test by 38 in VN."}, "notes": ["The spectrum is that of independent particles, without local fields or spin–orbit coupling. The free electrons' damping isn't calculated, but taken as 0.1 eV. The transitions between bands are smeared by 0.1 eV, and their lifetimes, which would smooth peaks and dips, are left out.", "A reflectance is a flat surface's at normal incidence, and the colour is that of its mirror reflection in daylight. They and ε are means over polarisations. The film is free-standing and has that mean ε, and the sunlight is AM1.5G. The sphere is far smaller than the wavelength, and a value for a range is a mean over photon energy. The dip is the lowest clear local minimum from 390 to 750 nm, and its place is only rough.", "r²SCAN puts the filled d bands of Cu too high, so any transitions from them begin too low, in a true metal by some tenths of an eV.", "The lowest plasmon is taken as the first energy at which ε₁ rises through zero with an ε₂ under 2, or under 5 if that zero is sharp. The strongest peak of energy loss can lie far higher. Over 8 eV ε₁ often grazes zero, so the plasmon can be many eV wide, and another zero could have counted. Its energy hasn't been tested against measurement."], "structure": {"cell": {"a": 6.478, "c": 4.05}, "sites": [["Hf", "3f", 0.4208, 0, 0], ["Rh", "1a", 0, 0, 0], ["Cu", "2d", "1/3", "2/3", 0.5], ["Al", "3g", 0.7533, 0, 0.5]], "relaxed_in": "r²SCAN", "starting_structure": "a calculated one from the Open Quantum Materials Database"}, "values": {"unscreened_plasma_energy_of_free_electrons_eV": 3.31, "least_unscreened_plasma_energy_over_polarisations_eV": 2.75, "polarisation_of_plasmon_and_onset": "along c", "lowest_plasmon_eV": 15.93, "interband_onset_eV": null, "reflectance_percent": {"450 nm": 46, "550 nm": 48, "633 nm": 51, "650 nm": 51}, "permittivity_at_633_nm": {"ε1": 0.73, "ε2": 19}, "dip_in_reflectance": {"wavelength_nm": 480, "reflectance_percent": 42}, "interband_ε2": {"0.5 eV": 40, "0.75 eV": 32, "1 eV": 29, "1.25 eV": 30, "1.5 eV": 23, "2 eV": 19, "3 eV": 15, "5 eV": 9.1}, "colour_CIELAB": {"L*": 75, "a*": 2, "b*": 4, "C*": 4}, "sunlight_absorbed_by_an_opaque_piece_percent": 46, "daylight_through_a_10_nm_film_percent": 28, "width_of_hyperbolic_range_eV": 0.0, "absorption_of_a_small_sphere_in_water_um2_per_um3": {"400 to 700 nm": 15, "700 to 1350 nm": 6.0}, "mean_interband_ε2_from_800_to_2500_nm": 30}, "ground_state": {"method": "r²SCAN", "program": "dft", "energy_above_hull_meV_per_atom": 0, "magnetic_order": "none"}, "notes_on_the_results": {"notes": ["The free electrons' plasma energy is 3.31 eV (2.8 across c and 4.2 along c). The plasmon is given for light polarised along c, where the crystal conducts best. That polarisation's ε₁ first rises through zero at 1.61 eV, but with an ε₂ of 12 that is too damped to count as a plasmon. The lowest zero that is sharp, or has little loss, is the plasmon at 15.93 eV.", "Up to 8 eV, the mean ε₂ of the transitions between bands has a local peak of 9.4 at 6.0 eV. For light polarised along c, the ε₂ of the transitions between bands is already over 1 at 0.3 eV, the lowest energy that is looked at, so no onset is given. A clear window, in which it stays under 1 just above the plasmon, is looked for only where the plasmon lies under 5 eV.", "At 633 nm, by axis, ε is −1.1 + 23i across c and 4.5 + 11i along c. Depending on the polarisation, it reflects 57% across c and 39% along c, a contrast of 18 points.", "Between 0.5 and 5 eV, a small sphere of it in water absorbs with its most prominent peak at 2.52 eV, where its cross-section for each volume is 18 μm² per μm³ and ε is 0.35 + 13i for the polarisation that absorbs most. By 5 eV that cross-section has risen further, to 54. The sphere's plasmon needs ε₁ near −3.5 and a small ε₂.", "From 2.93 eV to 4.38 eV, ε₁ is negative for one polarisation and positive for another, and that is the widest of several such stretches. But to count as hyperbolic it has to be larger in size than ε₂ in both, and no such range is 0.05 eV wide. Within that stretch it comes nearest at 3.28 eV, where ε is −1.4 + 13i across c and 4.6 + 14i along c."]}, "run_times": {"this_property": ["r²SCAN single point with independent-particle optics (9 atoms, 539 k-points, 137 bands, k·p interpolation between the k-points): 1.7 min on 4 vCPUs (AMD EPYC)."]}}